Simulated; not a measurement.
{"film": "amorphous Ga–Zn oxide (Ga:Zn = 1:1)", "defect": "one added H", "method": "Plane-wave PAW DFT in VASP 6.6.1, with the potentials In_d, Ga_d_GW, Zn, O and H, at 450 eV, in a periodic amorphous cell of about 72 metal atoms, made self-consistent at the one k-point (¼, ¼, ¼). Each run begins with a rough one in PBEsol, which in a charged cell gives a BRMIX warning, as it starts from neutral atoms. Every run is a single point at a structure that r²SCAN relaxed in our DFT code, in a cell that a learned potential had quenched. A defect's structure is a minimum from a search about one site. It needn't be the lowest there, nor its charge the stable one. The cell has one defect for about 100 O, and a uniform background cancels any charge. Its O are matched to the perfect film's by the least movement, which also names any vacant site, and a distance from the defect is from the nearest of that site and its H. r²SCAN and LAK are meta-GGAs, and HSE06 is a screened hybrid. A quadrupole coupling, as NMR sees it, is C_Q = eQV_zz/h, where V_zz is the largest principal value in size of the electric field gradient at the nucleus, with the atoms at rest and no spin. η is that tensor's asymmetry, from 0 to 1, and near 1 the sign of C_Q means little. Q is 2.85783 for ²H, −25.58 for ¹⁷O, 772 for ¹¹⁵In, 107 for ⁷¹Ga and 122 for ⁶⁷Zn, in mb (Pyykkö, Mol. Phys. 116, 1328, 2018), the last good to 8%. The cores are frozen, so their polarisation is left out. The atoms described are any H, any hydroxyl's O, the nearest metal to any H on metal and, where electrons are trapped, the nearby metal or pair of metals whose spheres gain most s electrons in r²SCAN. Beside an H, those must also match the metals that hold the electrons in our DFT code. If that leaves no O or no metal, the most changed one is added, which is that within 4 Å whose 1s level the defect moves most, up or down. In, Ga and Zn count as bonded to O within 2.65, 2.35 and 2.5 Å, and to H within 2.45, 2.2 and 2.25, and H to O within 1.3.", "film's_making": "The film is modelled by 8 cubic, periodic and stoichiometric cells of 162 atoms, with no surface and no hydrogen of their own. A learned potential cooled each from a melt, at 10 K/ps from 1,900 to 700 K, at no pressure. r²SCAN relaxed the cells to zero pressure, though a cube keeps a shear stress of about 1 GPa, and aged them: it put a vacancy (neutral, and +2) or a proton at each O, or a hydride beside each metal atom, relaxed, undid that and relaxed again, and kept any form that was over 0.04 eV lower with no O–O or metal–metal bond. A wider search can still find lower ones. A sputtered or ALD film isn't made so, and its structure may differ.", "known_errors": "Against PySCF's r²SCAN with all electrons in 11 small molecules, the gradients at In, Ga and Zn were on average 10 to 12% too small with the usual potentials, and 2 to 4% with semicore ones, which free the next s and p shells. With either they were about 4% too small at O, and 3% too large at H. In four cells of amorphous InGaZnO₄, semicore potentials raised In's by 10%, Ga's by 9% and Zn's by 4%. No value here is corrected for that. In five defects' cells with the usual potentials, a cutoff of 600 eV or four k-points moved an element's in r²SCAN by under 1% on average. No larger cell was tried, and no second code has repeated a film.", "lab_check": "Against seven measured couplings of Zn, Ga and O in crystalline oxides and hydroxides, r²SCAN's median miss was 20%, which misses our bar of 15%, LAK's 20% and HSE06's 18%. r²SCAN's were 20 to 26% too small at three Ga, 43% at the one Zn, and up to 17% too large at three O. With semicore potentials, which we tried afterwards, its median miss was 18%. We found none at In or H, or in a film.", "series": "Quadrupole couplings: added H atoms in amorphous Ga–Zn oxide (Ga:Zn = 1:1)", "cell": {"name": "cell 6, site 87", "atoms_with_no_defect": "Ga36 Zn36 O90", "side_Å": 12.66, "film's_density_g/cm³": 5.17}, "charge": "+1", "hydrogen_is": "a hydroxyl", "atoms_within_4_Å_of_the_defect_or_described_below,_by_their_numbers_in_this_cell,_xyz_in_Å": "H 162: 0.00 0.00 0.00; O 110: -0.75 -0.10 -0.67; O 153: 1.22 0.24 0.97; Zn 62: 1.90 1.51 -0.37; Ga 10: -2.21 -1.07 -0.15; Ga 5: -0.24 0.51 -2.43; Ga 2: 1.92 -1.46 0.91; O 87: 1.52 0.80 -2.12; Zn 42: 0.30 1.30 2.46; O 99: -2.15 -1.70 1.54; O 151: 2.19 -2.12 -0.84; O 78: 0.72 -2.79 1.41; O 161: 0.78 3.22 -0.27; O 94: -0.15 -1.77 -2.82; O 157: -1.34 2.10 -2.26; O 147: -1.47 2.24 2.20; O 124: -3.49 0.22 -0.26; Zn 48: 2.53 -0.81 -2.32; O 132: -2.49 -2.53 -1.30; Ga 19: -0.96 -2.92 2.21; Ga 1: -0.72 3.57 -1.25; O 134: 0.20 0.01 3.88", "about_this_form": ["The film doesn't go back once this defect is undone, so its changes include a lasting rearrangement."], "nuclei": [{"nucleus": "²H of atom 162", "is": "a hydroxyl's H", "neighbours_(and_how_many_O_each_metal_has)": "nearest O at 1.013 and 1.57 Å; its O has Ga at 1.83 Å (4 O), Ga at 1.92 Å (5 O)", "C_Q_MHz": {"r²SCAN": 0.162, "LAK": 0.158, "HSE06": 0.161}, "η": {"r²SCAN": 0.16, "LAK": 0.17, "HSE06": 0.16}}, {"nucleus": "¹⁷O of atom 110", "is": "a hydroxyl's O", "neighbours_(and_how_many_O_each_metal_has)": "Ga at 1.83 Å (4 O), Ga at 1.92 Å (5 O); H at 1.013 Å", "from_the_defect_Å": 1.01, "in_the_perfect_film": "Ga at 1.83 Å (4 O), Ga at 1.88 Å (4 O), Ga at 1.90 Å (4 O)", "moved_from_there_Å": 0.97, "in_the_perfect_film_in_r²SCAN": {"C_Q_MHz": 5.59, "η": 0.57}, "C_Q_MHz": {"r²SCAN": 7.39, "LAK": 7.13, "HSE06": 7.56}, "η": {"r²SCAN": 0.35, "LAK": 0.44, "HSE06": 0.33}}, {"nucleus": "⁷¹Ga of atom 10", "is": "the most changed metal within 4 Å", "neighbours": "O at 1.81, 1.82, 1.83 and 1.88 Å; nearest metal Zn at 3.12 Å", "from_the_defect_Å": 2.46, "in_the_perfect_film": "O at 1.80, 1.82, 1.83 and 1.94 Å; nearest metal Ga at 2.73 Å", "moved_from_there_Å": 0.07, "in_the_perfect_film_in_r²SCAN": {"C_Q_MHz": 27.1, "η": 0.65}, "C_Q_MHz": {"r²SCAN": -8.2, "LAK": -8.2, "HSE06": -8.6}, "η": {"r²SCAN": 0.58, "LAK": 0.59, "HSE06": 0.59}}], "other_atoms_within_4_Å": {"columns": "the atom (and its neighbours), its distance from the defect in Å, C_Q in MHz in the perfect film in r²SCAN, the same here in r²SCAN, LAK and HSE06, and η here in r²SCAN", "rows": ["O 153 (GaZn2) 1.57 5.41 -4.01 -3.79 -4.19 0.83", "Zn 62 (4 O) 2.46 23.0 20.1 20.3 20.4 0.65", "Ga 5 (5 O, was 4 O) 2.49 -19.6 23.9 24.1 24.8 0.77", "Ga 2 (4 O) 2.58 -13.6 8.9 9.0 9.4 0.80", "O 87 (GaZn2) 2.72 4.50 3.79 3.51 3.93 0.42", "Zn 42 (4 O) 2.80 13.8 -12.1 -12.2 -12.5 0.81", "O 99 (Ga2Zn) 3.14 4.96 5.10 4.77 5.30 0.57", "O 151 (GaZn3) 3.16 -3.42 -3.34 -3.20 -3.47 0.90", "O 78 (Ga3) 3.21 5.72 5.80 5.40 6.04 0.28", "O 161 (GaZn3) 3.33 -3.34 -3.29 -3.12 -3.44 0.41", "O 94 (Ga2Zn2, was GaZn3) 3.33 -2.40 2.95 2.78 3.05 0.41", "O 157 (Ga3) 3.37 5.91 6.28 5.94 6.43 0.23", "O 147 (Ga2Zn) 3.47 5.58 5.47 5.11 5.67 0.39", "O 124 (Ga2Zn) 3.51 5.63 5.30 4.90 5.53 0.42", "Zn 48 (4 O) 3.52 18.7 19.0 19.2 19.4 0.22", "O 132 (Ga2Zn2) 3.78 1.98 2.29 2.23 2.34 0.77", "Ga 19 (4 O) 3.79 -8.6 9.9 9.9 10.3 0.97", "Ga 1 (4 O) 3.85 18.5 11.7 11.7 12.2 0.80", "O 134 (GaZn2) 3.88 5.24 5.31 4.90 5.52 0.52"]}, "run_times": ["r²SCAN ground state, with core levels and field gradients, in VASP, 2 runs (162 to 163 atoms): 529 to 688 s each on 16 vCPUs (AMD EPYC).", "LAK ground state, with core levels and field gradients, in VASP (163 atoms): 578 s on 16 vCPUs (AMD EPYC).", "HSE06 ground state, with core levels and field gradients, in VASP (163 atoms): 2,947 s on 16 vCPUs (AMD EPYC)."]}